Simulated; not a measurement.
{"capacitor": "A film of wurtzite AlN (0001), 8 cation planes thick, at the polar bulk's lattice, between VO₂-ended SrVO₃(001) electrodes", "model": "It's a periodic stack at 0 K, which starts as one domain with abrupt, coherent interfaces, though the search may move their outermost anions. One slab of the electrode joins the film's top to the next image's bottom, which shorts the capacitor. The cell's area is 74.9 Å², each plane has 9 of the film's cations, and the electrodes are strained onto it. Unless a change is named, the film starts stoichiometric, in whole bilayers. Polarisation is counted from the flat, layered form's, so it points to the metal-polar face.", "method": "Plane-wave PAW DFT in VASP 6.6.1 at 520 eV, with 3 irreducible k-points, Gaussian smearing of 0.15 eV and no spin. For each face the learned potential PET-MAD proposed structures, from a basin-hopping search of the registry and the outermost atoms' places, at one orientation of the electrode. Where it found several low ones, they were ranked by three DFT steps each, in a film of 6 cation planes whose middle was held as in the bulk. The whole stack's atoms and its third cell vector were then relaxed in r²SCAN+rVV10, with PET-MAD proposing the steps. Every other method is a single point on that structure. A barrier is the distance from the Fermi level to the film's band edge, extrapolated to its outermost cations along the straight line of the electrostatic potential at its middle's atoms, whose slope is the field. In a polar (001) fluorite that line is fitted with a tail from each face, which falls to 31% a plane, so its field is the one that the middle would have without the faces' distortions. r²SCAN+rVV10's edges are those of a crystal that repeats the film's middle, on a Γ-centred mesh and without spin–orbit coupling. Each other method's edges are those, moved by its difference from r²SCAN+rVV10 in the bulk. r²SCAN+rVV10, PBEsol, LDA and RPBE, whose gaps are too small, are each self-consistent in the whole stack. The values with HSE06's edges keep r²SCAN+rVV10's potential and Fermi level in the stack. The polarisation is the Berry phase of the crystal that repeats the middle, and the displacement field adds the electrons' response to the film's field, by PBEsol's optical permittivity. A layer's offset is null where it lacks a fifth or more of the bulk's anions. A contact is a pair within 1.2 times the sum of its covalent radii, and isn't a bond where anions lie between two metals.", "known_errors": "These ideal interfaces miss our marks against measured ones, which are rough, oxidised and full of defects. Our 52 barriers with HSE06's edges are a mean of 0.6 eV (28%) off, counting three that we couldn't calculate as wholly wrong, and their changes between electrodes 0.47 eV (94%), with 71% of signs right. In GaN the Fermi level always came out too near the valence band, by up to 1.2 eV. In our own tests, HSE06 in the whole stack differed from its edges alone by a mean of 0.15 eV, and by up to 0.7 (25%). An electrode twice as thick moved two stacks' barriers by up to 0.07 eV (3%), and Quantum ESPRESSO matched VASP's PBEsol barriers to a mean of 0.01 eV (under 1%). The barriers' changes on switching also miss our mark. Eight are a mean of 0.7 eV (130%) from measured ones, which is worse than guessing no change. SrRuO₃'s screening length on BaTiO₃ is 2.1 and 3.4 times two measured ones. An electrode twice as thick moved two stacks' changes by 0.05 eV (14 and 10%). Faces of nearly the same energy can have very different barriers, and the search can miss a lower one. Between HfO₂, Hf₀.₅Zr₀.₅O₂ and ZrO₂ on one electrode, beyond the usual shift between those films, 30% of the barriers differed by over 0.25 eV (14% of their mean), and the worst by 2.5 eV, which can reverse the change on switching. So such a difference may come from the face that was found, and not from the film or electrode.", "numerical_checks": "The relaxation took 7 DFT points, and left a largest force of 0.025 eV/Å. A single point with spin ended with moments of up to 1.63 µB, on V, and an energy 3.680 eV a cell lower. A finer k-mesh moves PBEsol's barriers by up to 0.002 eV (0.0% of its gap), and the voltage across the film from -1.514 to -1.518 V (by 0%). Spin moves r²SCAN+rVV10's barriers by up to 0.225 eV (4.6% of its gap), and the voltage across the film from -1.620 to -1.588 V (by 2%).", "the_film's_bulk": {"lattice": "stress-free", "atoms_in_its_cell": 4, "that_cell's_r²SCAN+rVV10_edges_A": [3.101, 3.101, 4.968], "angles_deg": [90.0, 90.0, 120.0], "gaps_eV": {"r²SCAN+rVV10": 4.93, "PBEsol": 4.22, "LDA": 4.32, "RPBE": 4.34, "TASK": 6.01, "HSE06": 5.67}, "the_polar_phase's_r²SCAN+rVV10_polarisation_across_the_film_uC_per_cm2": 135.2, "its_PBEsol_optical_permittivity": 4.7}, "the_electrodes": {"crystal": "cubic perovskite SrVO₃", "face": "VO₂-ended SrVO₃(001)", "r²SCAN+rVV10_bulk_a_b_c_A": [3.82, 3.82, 3.82], "principal_strains_to_fit_the_film_percent": [3.3, -0.6], "atomic_planes": 7, "atoms_in_its_first_plane": {"O": 10, "V": 5}}, "on_switching": {"about": "The downward state is the upward one inverted. Each polarity has its own lowest interfaces, so these include any change in their bonding or registry, which a real electrode may not follow. The effective screening length is ε₀ times the barrier's change over the displacement field's, and is negative where that bonding outweighs the imperfect screening.", "either_electrode": {"electron_barrier_with_the_polarisation_pointing_away_less_towards_it_eV": {"r²SCAN+rVV10": 1.62, "PBEsol": 1.51, "LDA": 1.53, "RPBE": 1.56, "the_methods_agree_in_sign": "yes", "PBEsol_on_a_finer_k-mesh": 1.52, "r²SCAN+rVV10_with_spin": 1.59}, "r²SCAN+rVV10_effective_screening_length_A": 0.057}}, "polarised_upwards": {"outcome": "It stays polar, with 96% of the bulk's polarisation across its middle.", "between_the_outermost_cation_planes_A": 17.3, "barriers_at_the_bottom_and_top_eV": {"HSE06's edges on r²SCAN+rVV10's line-up": {"for_electrons": [3.54, 1.92], "for_holes": [2.09, 3.71]}, "r²SCAN+rVV10": {"for_electrons": [3.44, 1.82], "for_holes": [1.44, 3.06]}, "PBEsol": {"for_electrons": [2.94, 1.42], "for_holes": [1.24, 2.75]}, "LDA": {"for_electrons": [3.08, 1.55], "for_holes": [1.19, 2.72]}, "RPBE": {"for_electrons": [3.04, 1.48], "for_holes": [1.25, 2.82]}, "PBEsol_on_a_finer_k-mesh": {"for_electrons": [2.94, 1.42], "for_holes": [1.23, 2.75]}, "r²SCAN+rVV10_with_spin": {"for_electrons": [3.64, 2.05], "for_holes": [1.24, 2.83]}}, "upward_field_in_the_film_MV_per_cm": {"r²SCAN+rVV10": -9.4, "PBEsol": -8.8, "LDA": -8.8, "RPBE": -9.0}, "r²SCAN+rVV10_in_the_middle": {"upward_polarisation_of_its_structure_at_no_field_uC_per_cm2": 130.4, "upward_displacement_field_uC_per_cm2": 126.5, "strain_across_the_film_percent": -0.4}, "r²SCAN+rVV10_cation_planes_from_the_bottom": {"height_A": [0.0, 2.47, 4.94, 7.41, 9.89, 12.36, 14.83, 17.3], "cations'_offset_above_their_layer's_anions_A": [0.56, 0.56, 0.56, 0.56, 0.56, 0.56, 0.56, 0.55], "that_offset_in_the_bulk_A": [0.59, 0.59, 0.59, 0.59, 0.59, 0.59, 0.59, 0.59], "states_at_the_Fermi_level_per_eV_and_cation": [0.0033, 0.00011, 1.1e-05, 2.1e-06, 5.7e-06, 9e-05, 0.00064, 0.003], "cations'_mean_Bader_charge_e": [2.39, 2.4, 2.4, 2.4, 2.4, 2.4, 2.4, 2.41]}, "r²SCAN+rVV10_interfaces": {"bottom": {"outermost_cations_to_the_electrode's_first_plane_A": 2.79, "that_plane's_buckling_A": 1.01, "outermost_non-metals'_heights_beyond_those_cations_A": {"N": [0.42, 0.43, 0.5, 0.5, 0.51, 0.51, 0.66, 0.67, 0.82]}, "contacts_from_the_film_to_the_electrode": [{"pair": "N–V", "per_nm2": 12.0, "shortest_and_mean_A": [1.86, 2.23]}, {"pair": "Al–V", "per_nm2": 13.3, "shortest_and_mean_A": [2.71, 2.89]}], "Bader_charge_of_the_electrode's_nearer_half_e_per_nm2": 2.68, "outermost_non-metals'_mean_Bader_charges_e": {"N": -2.17}, "search": "PET-MAD relaxed 192 structures, and DFT tried 4. In J/m² over the chosen one they had 0.01, 0.02, 0.00, 0.09 in r²SCAN+rVV10, roughly, and -0.03, -0.02, 0.00, 0.04 on PET-MAD."}, "top": {"outermost_cations_to_the_electrode's_first_plane_A": 2.07, "that_plane's_buckling_A": 1.37, "outermost_non-metals'_heights_beyond_those_cations_A": {"N": [-0.63, -0.61, -0.58, -0.58, -0.56, -0.55, -0.52, -0.49, -0.46]}, "contacts_from_the_film_to_the_electrode": [{"pair": "Al–O", "per_nm2": 12.0, "shortest_and_mean_A": [1.76, 1.81]}, {"pair": "Al–V", "per_nm2": 16.0, "shortest_and_mean_A": [2.82, 2.98]}], "Bader_charge_of_the_electrode's_nearer_half_e_per_nm2": -5.76, "outermost_non-metals'_mean_Bader_charges_e": {"N": -2.39}, "search": "PET-MAD relaxed 192 structures, and DFT tried 4. In J/m² over the chosen one they had 0.00, 0.08, 0.08, 0.14 in r²SCAN+rVV10, roughly, and 0.00, 0.01, 0.10, 0.12 on PET-MAD."}}, "r²SCAN+rVV10_structure": {"formula": "N72Al72O55V20Sr15", "cell_A": [[0.0, 5.371, 0.0], [-13.953, 2.685, 0.0], [4.158, 1.253, 34.218]], "only_these_atoms_are_printed": "those from 0.7 Å inside the outermost cations' planes to 3.7 Å outside", "atoms_x_y_z_A": "O -1.80 5.00 -3.08; O -4.33 5.00 -3.08; O -1.64 2.32 -3.07; O -4.48 2.33 -3.05; V -3.07 3.60 -3.02; O -7.64 3.00 -2.96; O -12.47 5.68 -2.92; O -6.87 5.54 -2.91; O -13.22 2.87 -2.90; O -10.64 2.29 -2.88; O -9.45 4.99 -2.88; V -0.84 0.88 -2.44; V -5.30 6.26 -2.44; V -8.15 4.35 -2.09; V -11.95 7.03 -2.08; N -3.07 3.58 -0.82; N -4.72 6.25 -0.67; N -1.42 0.88 -0.66; N -9.15 3.66 -0.51; N -6.24 3.59 -0.51; N -10.94 6.34 -0.50; N -13.85 6.28 -0.50; N -7.79 6.19 -0.43; N -12.30 3.50 -0.42; Al -3.07 5.34 -0.17; Al -4.65 2.76 -0.14; Al -1.48 2.76 -0.14; Al -7.69 2.60 0.04; Al -12.40 5.29 0.05; Al -10.72 2.76 0.08; Al -9.37 5.44 0.08; Al -6.28 5.31 0.10; Al -13.81 7.99 0.10; N -6.20 5.35 16.67; N -13.84 7.99 16.69; N -10.79 2.68 16.72; N -4.60 2.71 16.72; N -1.54 2.69 16.74; N -12.40 5.36 16.75; N -9.31 5.34 16.78; N -3.10 5.38 16.81; N -7.68 2.65 16.84; Al -1.45 0.86 17.14; Al -4.71 0.94 17.26; Al -12.32 3.59 17.30; Al -10.87 6.29 17.30; Al -7.72 6.19 17.30; Al -6.11 3.61 17.32; Al -9.27 3.54 17.35; Al -3.07 3.57 17.35; Al -13.94 6.23 17.37; O -0.94 0.93 18.83; O -5.14 6.31 18.99; O -10.83 6.45 19.09; O -12.24 3.65 19.10; O -7.98 6.17 19.10; O -6.06 3.68 19.14; O -8.97 3.56 19.17; O -3.07 3.58 19.19; O -0.23 3.63 19.19; V -7.40 2.53 19.59; V -9.66 5.29 19.65; V -13.54 2.65 19.72; V -4.18 5.05 19.79; V -1.73 2.25 19.87; O -2.95 0.91 20.20"}}, "notes_on_the_results": {"doubts": ["In this stack, the bottom electrode's plane 1, counted from the film, rearranged, with atoms 0.6 Å (rms) from its crystal's sites.", "In this stack, the top electrode's plane 1, counted from the film, rearranged, with atoms 0.6 Å (rms) from its crystal's sites.", "In this stack, spin moves r²SCAN+rVV10's barriers by up to 0.225 eV (4.6% of its gap), and the voltage across the film from -1.620 to -1.588 V (by 2%)."]}, "run_times": ["r²SCAN+rVV10 relaxation of the film's bulk crystal in VASP (4 atoms): 126 s on 32 vCPUs (AMD EPYC).", "r²SCAN+rVV10, PBEsol, LDA, RPBE, TASK band edges of the film's bulk crystal in VASP (4 atoms): 22 s on 32 vCPUs (AMD EPYC).", "HSE06 band edges of the film's bulk crystal in VASP (4 atoms): 49 s on 32 vCPUs (AMD EPYC).", "r²SCAN+rVV10 Berry phases and PBEsol optical permittivity of the film's bulk crystal in VASP (4 atoms): 206 s on 32 vCPUs (Intel Xeon).", "r²SCAN+rVV10 relaxation of an electrode's bulk crystal in VASP (5 atoms): 609 s on 16 vCPUs (AMD EPYC).", "search for an interface's structure with the learned potential PET-MAD, 2 runs (162 atoms): 1,219 to 1,258 s each on 32 vCPUs (AMD EPYC).", "first relaxation of a capacitor with the learned potential PET-MAD, 8 runs (198 to 234 atoms): 18 to 35 s each on 8 vCPUs (AMD EPYC, Intel Xeon).", "r²SCAN+rVV10 relaxation of a capacitor in VASP, with steps from PET-MAD, 8 runs (198 to 234 atoms): 3,833 to 8,568 s each on 32 vCPUs (AMD EPYC, Intel Xeon).", "r²SCAN+rVV10 single point of a capacitor in VASP, with Bader charges by critic2 (234 atoms): 2,701 s on 32 vCPUs (Intel Xeon).", "PBEsol, LDA, RPBE single points of a capacitor in VASP (234 atoms): 2,418 s on 32 vCPUs (AMD EPYC).", "PBEsol single point of a capacitor in VASP (234 atoms): 1,449 s on 32 vCPUs (AMD EPYC).", "r²SCAN+rVV10 single point of a capacitor with spin in VASP (234 atoms): 7,236 s on 32 vCPUs (AMD EPYC).", "single points of a capacitor in VASP, with no result: 3,028 s on 32 vCPUs (AMD EPYC).", "r²SCAN+rVV10 band edges and Berry phase of a crystal that repeats the film's middle in VASP (4 atoms): 35 s on 32 vCPUs (AMD EPYC)."]}